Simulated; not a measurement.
{"formula": "Sr2BiAs2", "space_group": "P4/mbm", "property": "optical response and colour of a metal", "method": {"name": "r²SCAN+rVV10", "program": "dft", "known_error": "In our tests on 21 metals, its reflectance near 633 nm missed the measured one by 4 percentage points in the median, but by 19 to 28 in copper, TiN and AuAl₂, and in an earlier test by 38 in VN."}, "notes": ["The spectrum is that of independent particles, without local fields or spin–orbit coupling. The free electrons' damping isn't calculated, but taken as 0.1 eV. The transitions between bands are smeared by 0.1 eV, and their lifetimes, which would smooth peaks and dips, are left out.", "A reflectance is a flat surface's at normal incidence, and the colour is that of its mirror reflection in daylight. They and ε are means over polarisations. The film is free-standing and has that mean ε, and the sunlight is AM1.5G. The sphere is far smaller than the wavelength, and a value for a range is a mean over photon energy. The dip is the lowest clear local minimum from 390 to 750 nm, and its place is only rough.", "The lowest plasmon is taken as the first energy at which ε₁ rises through zero with an ε₂ under 2, or under 5 if that zero is sharp. The strongest peak of energy loss can lie far higher."], "values": {"unscreened_plasma_energy_of_free_electrons_eV": 2.95, "least_unscreened_plasma_energy_over_polarisations_eV": 2.24, "polarisation_of_plasmon_and_onset": "along c", "lowest_plasmon_eV": 1.57, "interband_onset_eV": null, "width_of_clear_window_above_plasmon_eV": 0.0, "reflectance_percent": {"450 nm": 47, "550 nm": 46, "633 nm": 48, "650 nm": 48}, "permittivity_at_633_nm": {"ε1": -6.2, "ε2": 14}, "dip_in_reflectance": {"wavelength_nm": 570, "reflectance_percent": 44}, "interband_ε2": {"0.5 eV": 14, "0.75 eV": 21, "1 eV": 25, "1.25 eV": 40, "1.5 eV": 26, "2 eV": 13, "3 eV": 6.7, "5 eV": 8.3}, "plasmonic_quality_−ε1/ε2_at_633_nm": 0.46, "colour_CIELAB": {"L*": 74, "a*": -1, "b*": 0, "C*": 1}, "sunlight_absorbed_by_an_opaque_piece_percent": 46, "daylight_through_a_10_nm_film_percent": 36, "width_of_hyperbolic_range_eV": 0.19, "absorption_of_a_small_sphere_in_water_um2_per_um3": {"400 to 700 nm": 18, "700 to 1350 nm": 11}, "mean_interband_ε2_from_800_to_2500_nm": 26}, "structure": {"cell": {"a": 8.188, "c": 4.235}, "sites": [["Sr", "4g", 0.1475, 0.6475, 0], ["Bi", "2b", 0, 0, 0.5], ["As", "4h", 0.34, 0.84, 0.5]], "relaxed_in": "r²SCAN+rVV10", "starting_structure": "a calculated one from the Alexandria database"}, "ground_state": {"method": "r²SCAN+rVV10", "program": "dft", "energy_above_hull_meV_per_atom": 61, "magnetic_order": "none"}, "notes_on_the_results": {"notes": ["The free electrons' plasma energy is 2.95 eV (2.2 across c and 4.0 along c). The plasmon is given for light polarised along c, where the crystal conducts best. With the transitions between bands, the lowest plasmon lies at 1.57 eV, where that polarisation's ε₁ rises through zero and ε₂, with the free electrons' part, is 1.9. By axis, the lowest plasmons are: none under 8 eV (a zero at 0.37 eV is too damped) across c and 1.57 eV along c.", "Up to 8 eV, the mean ε₂ of the transitions between bands has local peaks of 40 at 1.3 eV and 8.4 at 5.0 eV. For light polarised along c, the ε₂ of the transitions between bands is already over 1 at 0.3 eV, the lowest energy that is looked at, so no onset is given. It is over 1 at the plasmon, so no clear window, in which it would stay under 1, opens there.", "At 633 nm, by axis, ε is −11 + 19i across c and 3.1 + 1.9i along c. Depending on the polarisation, it reflects 66% across c and 12% along c, a contrast of 54 points.", "Between 0.5 and 5 eV, a small sphere of it in water absorbs with its most prominent peak at 1.32 eV, where its cross-section for each volume is 26 μm² per μm³ and ε is −3.3 + 1.9i for the polarisation that absorbs most. By 5 eV that cross-section has risen further, to 51. The sphere's plasmon needs ε₁ near −3.5 and a small ε₂.", "From 0.47 eV to 0.66 eV the crystal is hyperbolic: ε₁ is negative for one polarisation and positive for another, and in both larger in size than ε₂. The loss matters least at 0.52 eV, where ε is 28 + 24i across c and −64 + 17i along c. Its lower end is set by the positive ε₁, and just beyond it ε is 21 + 21i across c. Its upper end is set by the positive ε₁, and just beyond it ε is 31 + 31i across c."]}, "run_times": {"this_property": ["r²SCAN+rVV10 single point with independent-particle optics (10 atoms, 216 k-points, 164 bands, k·p interpolation between the k-points): 1.8 min on 4 vCPUs (AMD EPYC)."]}}